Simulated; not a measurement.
{"formula": "Sr4MgFe2O6S2", "space_group": "P-4m2", "property": "refractive index and optical absorption", "method": {"name": "r²SCAN by independent particles, moved to HSE06's gap, without excitons, local fields, phonons or spin–orbit coupling", "program": "dft", "known_error": "We have no test on magnets, and in our tests on 54 other crystals with direct gaps over 1.2 eV, it missed the refractive index measured below the gap by 3% on average."}, "notes": ["In a magnet one shift for all transitions is crude, and those within an ion's own shell, which colour many such crystals, are missing.", "The onsets share the error of HSE06's gap. In our tests on 44 magnetic insulators of 3d metals, HSE06 missed the measured gap, mostly an edge of absorption, by 0.7 eV on average, and was usually too wide.", "The remaining notes are on the crystal's structure and ground state.", "r²SCAN can choose the wrong magnetic order, or give one to a crystal that really has none."], "caution": "Some of these results are doubtful; see the notes after them.", "values": {"refractive_index_at_long_wavelengths": 2.04, "electronic_permittivity": 4.15, "refractive_index_at_589_nm": 2.11, "refractive_index_at_589_nm_by_polarisation": {"across c": 2.15, "along c": 2.03}, "birefringence_at_long_wavelengths": 0.085, "birefringence_at_589_nm": 0.116, "abbe_number": 19, "onset_of_direct_absorption_at_1_per_μm_eV": 3.77, "onset_above_band_gap_eV": 0.11, "onset_of_direct_absorption_at_10_per_μm_eV": 3.86, "direct_absorption_at_589_nm_per_μm": 0, "efficiency_of_an_ideal_solar_cell_0.5_μm_thick_by_direct_absorption_percent": 0.4}, "structure": {"cell": {"a": 3.877, "c": 16.111}, "sites": [["Sr", "2g", 0, 0.5, 0.192], ["Sr", "2g", 0, 0.5, 0.4141], ["Mg", "1a", 0, 0, 0], ["Fe", "2g", 0, 0.5, 0.6849], ["O", "2e", 0, 0, 0.2932], ["O", "2f", 0.5, 0.5, 0.2942], ["O", "2g", 0, 0.5, 0.567], ["S", "2g", 0, 0.5, 0.9037]], "relaxed_in": "r²SCAN", "starting_structure": "a calculated one from the Materials Project"}, "ground_state": {"method": "r²SCAN", "program": "dft", "energy_above_hull_meV_per_atom": 84, "magnetic_order": "antiferromagnetic"}, "notes_on_the_results": {"notes": ["Every transition is moved up by 1.70 eV, which makes the least direct gap 3.72 eV, as in HSE06. The band gap in HSE06 is 3.67 eV, and without phonons nothing is absorbed between the two.", "The transition across r²SCAN's least direct gap is forbidden or nearly so: its Kane energy 2|p|²/m is under 0.01 eV. The first transition at that point whose mean Kane energy is 1 eV or more lies 1.81 eV higher.", "Some polarisation reaches 1 per μm at 3.76 eV, and at 3.87 eV all of them do, a spread of 0.11 eV. By axis, it is first reached at 3.76 eV across c and 3.87 eV along c.", "Up to 11 eV, the mean ε₂, smoothed by 0.1 eV, has peaks of 3.4 at 4.1 eV, 3.9 at 5.6 eV, 5.7 at 7.7 eV and 4.7 at 9.7 eV.", "The order of its spins splits polarisations that the given structure makes alike, so the spread of the onsets is unsure, and the birefringence may owe something to that order.", "The remaining notes are on the crystal's structure and ground state.", "Learned potentials relaxed some other structures of this formula and put them higher, and DFT didn't calculate them, so one may still be lower.", "Without a U, the gap in r²SCAN of a compound with moments on an open d shell can be several times too narrow."]}, "run_times": {"this_property": ["HSE06 single point with band energies (30 atoms, 16 k-points, bands at 4 k-points, spin-polarised): 1.7 min on 16 vCPUs (AMD EPYC).", "r²SCAN single point with independent-particle optics (30 atoms, 100 k-points, 50-point k-mesh for the optics, 289 bands, k·p interpolation between the k-points, spin-polarised): 2.9 min on 16 vCPUs (AMD EPYC).", "r²SCAN single point with independent-particle optics (30 atoms, 100 k-points, 1 k-point for the optics, 105 empty bands, spin-polarised): 2.2 min on 16 vCPUs (AMD EPYC).", "Together these used 1.8 vCPU-hours."]}}